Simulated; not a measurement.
{"formula": "CsTlB2Cl8", "space_group": "R-3", "property": "band gap", "method": {"name": "HSE06, without phonons or spin–orbit coupling, but for the values that name the coupling", "program": "dft", "known_error": "In our tests on ten halides of Tl or Pb, HSE06 without spin–orbit coupling missed the measured gap by 0.3 eV on average, either way."}, "notes": ["The change that spin–orbit coupling makes to the gap is from HSE06 made self-consistent with it.", "In our tests on five halides of Tl or Pb, HSE06's gap with the coupling was 0.4 to 1.0 eV narrower than the measured one.", "Coordinates of k are in the reciprocal axes of the conventional cell."], "structure": {"cell": {"a": 6.359, "c": 28.023}, "sites": [["Cs", "3a", 0, 0, 0], ["Tl", "3b", 0, 0, 0.5], ["B", "6c", 0, 0, 0.2538], ["Cl", "6c", 0, 0, 0.32], ["Cl", "18f", 0.0276, 0.4376, 0.4354]], "relaxed_in": "r²SCAN+rVV10", "starting_structure": "a calculated one from the Alexandria database"}, "values": {"band_gap_eV": 5.95, "gap_type": "direct", "valence_top_at": "zone-boundary point k = (0, 0, 1.5)", "conduction_bottom_at": "zone-boundary point k = (0, 0, 1.5)", "least_direct_gap_eV": 5.95, "band_gap_with_spin_orbit_eV": 5.37, "least_direct_gap_with_spin_orbit_eV": 5.37}, "ground_state": {"method": "r²SCAN+rVV10", "program": "dft", "energy_above_hull_meV_per_atom": 8, "band_gap_eV": 5.22, "band_gap_with_spin_orbit_eV": 4.61, "magnetic_order": "none"}, "run_times": {"this_property": ["HSE06 single point with band energies, 2 runs (12 atoms): 7 s (16 k-points, bands at 1 k-point) and 15 s (25 k-points, bands at 4 k-points) on 16 vCPUs.", "HSE06+SOC single point with band energies (12 atoms, 16 k-points, bands at 1 k-point): 86 s on 16 vCPUs (Intel Xeon).", "Together these used 29 vCPU-minutes."]}}